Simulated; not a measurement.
{"formula": "Y3Rh2Sn3", "space_group": "Cmcm", "property": "Mössbauer parameters", "of": {"nucleus": "119Sn"}, "method": {"name": "r²SCAN", "program": "dft", "known_error": "In our tests its isomer shifts missed 27 measured ones by 0.12 mm/s on average, and its splittings were typically a quarter off, and too large for tin(II)."}, "notes": ["The parameters are for atoms at rest. Velocities are for the γ ray of 23.87 keV. The splitting has the sign of eQVzz, for the excited level's tabulated quadrupole moment Q of −132 mb (Stone, IAEA, INDC(NDS)-0833, 2021). A site's number counts its element's sites in the structure's order.", "The isomer shift is against CaSnO₃ or SnO₂, from the density at the nucleus by a straight line that is fitted to the measured shifts of 27 sites. How well it ranks similar crystals hasn't been tested.", "Spin–orbit coupling is left out, which can move the gradients at and beside Sn. In our tests it moved some heavy elements' by next to nothing, and Bi's in Bi₂Se₃ by over half."], "values": {"sites": {"Sn1": {"isomer_shift_mm_per_s": 1.68, "quadrupole_splitting_mm_per_s": -0.29, "Vzz_1e21_V_per_m2": 3.31, "asymmetry": 0.64, "Vzz_axis": "along c"}, "Sn2": {"isomer_shift_mm_per_s": 1.74, "quadrupole_splitting_mm_per_s": -1.54, "Vzz_1e21_V_per_m2": 17.7, "asymmetry": 0.58, "Vzz_axis": "at 77° to its shortest bond (to Rh)"}}, "mean_isomer_shift_mm_per_s": 1.72}, "structure": {"cell": {"a": 4.533, "b": 10.836, "c": 15.025}, "sites": [["Y", "4c", 0, 0.1518, 0.25], ["Y", "8f", 0, 0.4255, 0.1106], ["Rh", "8f", 0, 0.2965, 0.6073], ["Sn", "4c", 0, 0.8554, 0.25], ["Sn", "8f", 0, 0.1331, 0.0349]], "relaxed_in": "r²SCAN", "starting_structure": "a guess, made by putting other elements into another crystal's structure, and relaxing or resizing it with learned potentials"}, "ground_state": {"method": "r²SCAN", "program": "dft", "energy_above_hull_meV_per_atom": 5, "magnetic_order": "none"}, "notes_on_the_results": {"notes": ["By Löwdin's projections, Sn1's valence shell holds 1.32 s and 3.27 p electrons, of which the p orbital along the axis of Vzz holds 1.03 electrons, and the two across it 1.12 each on average; Sn2's valence shell holds 1.35 s and 2.94 p electrons, of which the p orbital along the axis of Vzz holds 0.85 electrons, and the two across it 1.04 each on average. These counts move charge from anions to cations, so they compare only between sites with like neighbours, and to about 0.03 electron. In our tests an imbalance of under 0.2 electron followed the gradient poorly. In a few test crystals an s electron was worth about +3.6 mm/s of shift, and a p electron −0.4."]}, "run_times": {"this_property": ["r²SCAN single point with electric field gradients, 2 runs (16 atoms): 16 s (288 k-points) and 21 s (480 k-points) on 16 vCPUs (AMD EPYC).", "r²SCAN single point (16 atoms, 288 k-points): 31 s on 16 vCPUs (AMD EPYC).", "Together these used 18 vCPU-minutes."]}}